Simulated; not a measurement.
{"property": "core-level binding energies and their shifts (XPS)", "surface": "bare Cu(111)", "species": "AlEt3 (triethylaluminium), adsorbed whole. Its Al is bonded to 3 Cu of the surface; 1 of its C is bonded to 1 Cu of the surface.", "structure_from": "r²SCAN+rVV10 in our DFT code relaxed it, after a search with a learned potential. It's the lowest structure found in which the adsorbate stays whole, and its reactions, which may lead lower, weren't searched for. In that functional it lies at -1.45 eV from the clean slab and the free adsorbate.", "series": ["Core levels after adsorption of compounds of Al on bare Cu(111), changing the ligands", "Core levels after adsorption of the compounds MEt3 on bare Cu(111), changing the central atom M", "Core levels after adsorption of AlEt3 on the close-packed faces of bare metals, changing the metal", "Core levels after adsorption of AlEt3 on the metals, nitrides and oxides that meet in selective deposition, changing the surface"], "slab": "The slab was cut from the bulk crystal, with 4 atomic layers. The lowest 2 are held at the bulk's places. Here its cell has 64 Cu, Al, 6 C and 15 H in all, on 0.88 nm², which makes 1.14 of the added species per nm².", "definition": "A binding energy is the energy that takes one electron out of that atom's core shell, with the other electrons relaxed and the nuclei held, as in the main line of an X-ray photoelectron spectrum (XPS). It counts from the Fermi level. For a shift from a gas, the clean face's work function is added. A shift is this line less the other, so that a positive one is a higher binding energy. Its initial-state part is the change in the depth of the shell's Kohn–Sham level without a hole, and its final-state part is the rest, which is negative where the hole is better screened. Satellites, multiplets and vibrations are left out.", "method": "Plane-wave PAW DFT in VASP 6.6.1, in r²SCAN, RPBE and PBEsol, all on that one structure, with a cutoff of 450 eV, real-space projectors, Gaussian smearing of 0.15 eV, a shifted 4×4 mesh, and the Coulomb kernel cut off across the vacuum. The PAW files are Cu, Al_GW, C and H. Each energy is the difference of two self-consistent total energies, with and without the hole (ΔSCF). The hole is spherical and has no spin, and the rest of the core is frozen. The runs have no spin. The electron goes to the Fermi level. Our own classical correction, for a charge and its mirror image with the calculated dipole, takes out the repulsion of the hole's periodic images. Charges are Bader's, from critic2, and count the hole's own. They're only a rough guide to a shift, since a hole makes its atom's basin swell, and the border between two atoms of one element moves easily. So a species' gain of Bader electrons overstates what the hole draws from the slab, most of all where its atom is bonded to the surface. A bond here is a distance within about 0.4 Å of the sum of two covalent radii.", "scale": "The calculation gives only differences, so each functional is made to match one measured line of each element, which no shift depends on: Al 2p3/2 at 72.7 eV from the Fermi level in aluminium (as given by Preobrajenski et al., 2021); C 1s at 290.84 eV in CH4 gas (as given by Wang and Chong, 2025); Cu 2p3/2 at 932.7 eV from the Fermi level in copper (as given by the X-Ray Data Booklet).", "known_errors": "Our lab check was on faces of metals, clean and with atoms or small molecules. r²SCAN missed 19 measured shifts of the substrate's own top atoms by 0.07 eV on average, or 20% of their mean size (RPBE by 0.06 eV and PBEsol by 0.06 eV), and by 0.1 at most, and had the right sign in 15 of the 15 of 0.2 eV or more. It missed 34 binding energies by 0.20 eV on average, or 0.05% (RPBE by 0.26 eV and PBEsol by 0.27 eV), and by 0.7 at most. In a change of those from one species or surface to another it missed by 0.29 eV, or 23% of the changes' mean size. That met our own marks. It had no case like this one, with such a species on this sort of substrate, so these values' errors may be larger. The scale of Al is set in a metallic crystal, and carries over to other materials less well. On such scales r²SCAN's binding energies of gases were off from measurements by -0.1 to +0.1 eV for Sn, -1.2 to -0.3 eV for Ti, -1.1 to -0.3 eV for Cr, +0.3 to +0.4 eV for Fe and +0.2 to +0.9 eV for Co (at most 0.3%), and no other element was tested. A distance between such a line and another element's has that error too, and shifts between like compounds should be surer. On the molecules by which we chose the PAW files, r²SCAN's shifts differed on average from those of all-electron PySCF, whose whole core relaxes, by 0.15 eV for Al (6%; 6 molecules; 0.09 eV in the final-state part alone), 0.05 eV for C (1%; 10 molecules; 0.03 eV in the final-state part alone) and 0.09 eV for Cu (16%; 3 molecules; 0.10 eV in the final-state part alone). In tests on Al, Cu or Ru, a line moved by 0.02 eV on average and 0.07 at most with the holes twice as far apart, at the same coverage (6 holes, in PBEsol); by 0.01 eV on average and 0.02 at most with a finer k-mesh (6 holes, in PBEsol); by 0.04 eV on average and 0.14 at most with a cutoff of 600 eV and exact projectors (6 holes, in r²SCAN). At the top of a tall species the holes' distance moved one by 0.11 eV. No thicker slab of a metal was tested. No shift of a surface species from a free molecule was checked against measurements, and such a one also has the error of the face's vacuum level. The lines are for this coverage, and include the field of the species in the other cells. In three PBEsol tests outside metals, a quarter of the coverage moved a line by 0.14 to 0.37 eV, or 14 to 27% of the species' change to the vacuum level. A line also depends on its structure: bonds 0.02 Å shorter moved one molecule's Hf 4f by 0.22 eV.", "substrate": {"about": "Its own lines are of a hole in a supercell of 64 atoms of the bulk crystal, at the slab's calculated lattice. The scales' crystals have lattices of their own, so even a pure metal's line can differ a little from the one that sets its scale.", "binding_energy_eV": {"Cu 2p3/2": {"r²SCAN": 932.8, "RPBE": 932.81, "PBEsol": 932.81}}, "clean_face's_work_function_eV": {"r²SCAN": 4.85, "RPBE": 4.61, "PBEsol": 4.92}, "work_function_with_the_species_in_r²SCAN_eV": 4.26}, "lines": [{"line": "Al 2p3/2", "atom": "Al1", "which_is": "Al in AlEt3, bonded to 3 C, and to 3 Cu of the surface", "atoms_like_it_with_itself": 1, "bond_lengths_ang": {"C": [2.0, 2.0, 2.18], "surface Cu": [2.53, 2.57, 2.59]}, "height_over_the_clean_face's_outermost_heavy_atom_ang": 2.2, "binding_energy_eV": {"r²SCAN": 72.25, "RPBE": 72.31, "PBEsol": 72.24}, "shifts": [{"from": "free AlEt3's Al bonded to 3 C", "eV": {"r²SCAN": -1.81, "RPBE": -1.92, "PBEsol": -1.71}, "initial-state_part_in_r²SCAN_eV": 0.95, "final-state_part_in_r²SCAN_eV": -2.76}], "in_r²SCAN": {"bader_charge_without_and_with_the_hole_e": [2.14, 1.59], "species'_gain_of_bader_electrons_with_the_hole": 1.17, "correction_for_the_hole's_images_already_included_eV": -0.02}}, {"line": "C 1s", "atom": "C2", "which_is": "C in AlEt3, bonded to 2 H, C and Al, and to Cu of the surface", "atoms_like_it_with_itself": 1, "bond_lengths_ang": {"H": [1.1, 1.11], "C": [1.53], "Al": [2.18], "surface Cu": [2.16]}, "height_over_the_clean_face's_outermost_heavy_atom_ang": 2.4, "binding_energy_eV": {"r²SCAN": 283.61, "RPBE": 283.67, "PBEsol": 283.73}, "shifts": [{"from": "free AlEt3's C bonded to 2 H, C and Al", "eV": {"r²SCAN": -0.89, "RPBE": -1.05, "PBEsol": -0.83}, "initial-state_part_in_r²SCAN_eV": 1.92, "final-state_part_in_r²SCAN_eV": -2.81}], "in_r²SCAN": {"bader_charge_without_and_with_the_hole_e": [-0.54, -1.25], "species'_gain_of_bader_electrons_with_the_hole": 0.63, "correction_for_the_hole's_images_already_included_eV": -0.02}}, {"line": "C 1s", "atom": "C3", "which_is": "C in AlEt3, bonded to 2 H, C and Al", "atoms_like_it_with_itself": 2, "bond_lengths_ang": {"H": [1.1, 1.1], "C": [1.53], "Al": [2.0]}, "height_over_the_clean_face's_outermost_heavy_atom_ang": 3.0, "binding_energy_eV": {"r²SCAN": 283.02, "RPBE": 283.1, "PBEsol": 283.12}, "shifts": [{"from": "free AlEt3's C bonded to 2 H, C and Al", "eV": {"r²SCAN": -1.49, "RPBE": -1.62, "PBEsol": -1.44}, "initial-state_part_in_r²SCAN_eV": 0.72, "final-state_part_in_r²SCAN_eV": -2.21}], "in_r²SCAN": {"bader_charge_without_and_with_the_hole_e": [-0.56, -1.29], "species'_gain_of_bader_electrons_with_the_hole": 0.52, "correction_for_the_hole's_images_already_included_eV": -0.08}}, {"line": "C 1s", "atom": "C4", "which_is": "C in AlEt3, bonded to 3 H and C", "atoms_like_it_with_itself": 2, "bond_lengths_ang": {"H": [1.09, 1.09, 1.1], "C": [1.53]}, "height_over_the_clean_face's_outermost_heavy_atom_ang": 3.4, "binding_energy_eV": {"r²SCAN": 284.14, "RPBE": 284.19, "PBEsol": 284.1}, "shifts": [{"from": "free AlEt3's C bonded to 3 H and C", "eV": {"r²SCAN": -1.36, "RPBE": -1.51, "PBEsol": -1.34}, "initial-state_part_in_r²SCAN_eV": 0.64, "final-state_part_in_r²SCAN_eV": -2.0}], "in_r²SCAN": {"bader_charge_without_and_with_the_hole_e": [0.03, -1.08], "species'_gain_of_bader_electrons_with_the_hole": 0.45, "range_of_the_like_atoms'_initial-state_shifts_from_this_one_eV": [0.0, 0.13], "correction_for_the_hole's_images_already_included_eV": -0.12}}, {"line": "C 1s", "atom": "C5", "which_is": "C in AlEt3, bonded to 3 H and C", "atoms_like_it_with_itself": 1, "bond_lengths_ang": {"H": [1.09, 1.1, 1.1], "C": [1.53]}, "height_over_the_clean_face's_outermost_heavy_atom_ang": 2.9, "binding_energy_eV": {"r²SCAN": 284.28, "RPBE": 284.3, "PBEsol": 284.23}, "shifts": [{"from": "free AlEt3's C bonded to 3 H and C", "eV": {"r²SCAN": -1.22, "RPBE": -1.39, "PBEsol": -1.22}, "initial-state_part_in_r²SCAN_eV": 1.12, "final-state_part_in_r²SCAN_eV": -2.34}], "in_r²SCAN": {"bader_charge_without_and_with_the_hole_e": [-0.01, -1.11], "species'_gain_of_bader_electrons_with_the_hole": 0.49, "correction_for_the_hole's_images_already_included_eV": -0.05}}, {"line": "Cu 2p3/2", "atom": "Cu6", "which_is": "surface Cu bonded to 9 Cu, and to C and Al of the species", "atoms_like_it_with_itself": 1, "bond_lengths_ang": {"Cu": "2.55 to 2.70", "species C": [2.16], "species Al": [2.53]}, "height_over_the_clean_face's_outermost_heavy_atom_ang": 0.3, "binding_energy_eV": {"r²SCAN": 932.77, "RPBE": 932.78, "PBEsol": 932.79}, "shifts": [{"from": "the substrate's own line", "eV": {"r²SCAN": -0.03, "RPBE": -0.03, "PBEsol": -0.02}, "initial-state_part_in_r²SCAN_eV": 0.15, "final-state_part_in_r²SCAN_eV": -0.18}], "in_r²SCAN": {"bader_charge_without_and_with_the_hole_e": [0.02, 0.56], "correction_for_the_hole's_images_already_included_eV": 0.0}}, {"line": "Cu 2p3/2", "atom": "Cu7", "which_is": "surface Cu bonded to 9 Cu, and to Al of the species", "atoms_like_it_with_itself": 2, "bond_lengths_ang": {"Cu": "2.48 to 2.56", "species Al": [2.59]}, "height_over_the_clean_face's_outermost_heavy_atom_ang": 0.0, "binding_energy_eV": {"r²SCAN": 932.75, "RPBE": 932.75, "PBEsol": 932.74}, "shifts": [{"from": "the substrate's own line", "eV": {"r²SCAN": -0.05, "RPBE": -0.06, "PBEsol": -0.07}, "initial-state_part_in_r²SCAN_eV": -0.09, "final-state_part_in_r²SCAN_eV": 0.04}], "in_r²SCAN": {"bader_charge_without_and_with_the_hole_e": [-0.14, 0.37], "correction_for_the_hole's_images_already_included_eV": 0.0}}], "agreement_of_the_functionals": {"shifts_whose_sign_they_agree_on": 5, "shifts_whose_sign_they_disagree_on": 0, "other_shifts_within_0.1_eV_of_zero_in_one_or_more": 2, "their_mean_span": "0.14 eV, or 14% of the shifts' mean size"}, "clean_face's_top_atoms'_binding_energies_in_r²SCAN_eV": ["Cu bonded to 9 Cu, 0.0 Å deep: 932.48", "Cu bonded to 12 Cu, 2.0 Å deep: 932.77"], "structure": {"about": "In Å, with z along the outward normal. The atoms with lines are numbered, and the rest of the species and the slab's nearest atoms follow.", "cell_ang": [[10.07, 0.0, 0.0], [-5.035, 8.721, 0.0], [0.0, 0.0, 21.0]], "atoms": ["Al1 0.00 0.00 0.00", "C2 -1.90 1.05 0.21", "C3 1.32 1.23 0.87", "C4 2.67 0.60 1.21", "C5 -1.89 2.50 0.68", "Cu6 -1.44 0.86 -1.90", "Cu7 1.10 0.86 -2.18", "C 0.80 -2.83 0.93", "C -0.25 -1.72 0.99", "H 0.66 -3.59 1.71", "H 0.75 -3.36 -0.03", "H 1.82 -2.45 1.03", "H -0.31 -1.35 2.03", "H -1.24 -2.14 0.78", "H -2.55 3.12 0.06", "H -2.26 2.60 1.71", "H -0.90 2.96 0.63", "H -1.67 0.40 1.08", "H -2.93 0.71 0.02", "H 2.56 -0.30 1.82", "H 3.21 0.29 0.30", "H 3.32 1.28 1.76", "H 1.46 2.17 0.34", "H 0.80 1.51 1.81", "Cu -3.95 5.22 -2.19", "Cu -2.69 3.07 -2.21", "Cu -3.97 0.86 -2.21", "Cu -0.18 1.57 -4.17", "Cu 2.35 1.59 -4.21", "Cu 2.35 -1.31 -2.18", "Cu 1.10 -0.59 -4.23", "Cu 3.61 0.87 -2.18", "Cu 2.35 3.05 -2.20", "Cu -0.16 -1.32 -2.20", "Cu -2.70 -1.34 -2.20", "Cu -0.16 3.07 -2.21", "Cu -2.65 1.57 -4.17", "Cu -1.42 -0.57 -4.18", "Cu 3.60 5.22 -2.20", "Cu 3.61 -3.48 -2.19", "Cu 4.86 3.05 -2.20", "Cu 4.86 -1.32 -2.18", "Cu 3.62 -0.59 -4.21", "Cu 1.10 3.76 -4.22"]}, "run_times": ["the ground state of a slab in VASP, in PBEsol and then RPBE and then r²SCAN (86 atoms): 1,637 s on 16 vCPUs (AMD EPYC).", "a core hole of a slab in VASP, in PBEsol and then RPBE and then r²SCAN, 7 runs (86 atoms): 1,333 to 2,764 s each on 16 vCPUs (AMD EPYC, Intel Xeon)."]}